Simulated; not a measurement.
{"formula": "HfMoFe", "space_group": "Imma", "property": "electric field gradients and quadrupole couplings", "method": {"name": "r²SCAN", "program": "dft", "known_error": "In our tests on 74 crystals, none a known magnet or with a U, 83 quadrupole couplings lay typically 10% from the measured ones, but small ones can be far off, and in four salts with nearly degenerate d orbitals Fe's Mössbauer splittings were mostly 1.6 to 3 times too large."}, "notes": ["The gradients are for atoms at rest. Vzz is the tensor's principal value of largest size. A coupling is the size of eQVzz/h, for the isotope's tabulated quadrupole moment Q (Stone, IAEA, INDC(NDS)-0833, 2021).", "Spin–orbit coupling is left out, which can move the gradients at and beside Hf. In our tests it moved some heavy elements' by next to nothing, and Bi's in Bi₂Se₃ by over half.", "The remaining notes are on the crystal's structure and ground state.", "r²SCAN puts the magnetic metals Cr, Fe and Co too low in energy beside many of their compounds, so one that has been made can seem unstable, most of all where that element is among its competing phases.", "r²SCAN can give a metal moments that are too large, or that the real one lacks, and can choose the wrong order."], "caution": "Some of these results are doubtful; see the notes after them.", "structure": {"cell": {"a": 5.121, "b": 5.162, "c": 7.356}, "sites": [["Hf", "4e", 0, 0.25, 0.6237], ["Mo", "4a", 0, 0, 0], ["Fe", "4c", 0.25, 0.25, 0.25]], "relaxed_in": "r²SCAN", "starting_structure": "a calculated one from the Alexandria database"}, "values": {"sites": {"Hf": {"Vzz_1e21_V_per_m2": 4.86, "asymmetry": 0.68, "Vzz_axis": "towards a neighbouring Hf", "isotope": "177Hf", "quadrupole_coupling_size_MHz": 396, "highest_NQR_line_MHz": 80.7}, "Mo": {"Vzz_1e21_V_per_m2": -4.18, "asymmetry": 0.54, "isotope": "95Mo", "quadrupole_coupling_size_MHz": 2.22, "highest_NQR_line_MHz": 0.635}, "Fe": {"Vzz_1e21_V_per_m2": 2.73, "asymmetry": 0.8}}}, "ground_state": {"method": "r²SCAN", "program": "dft", "energy_above_hull_meV_per_atom": 129, "magnetic_order": "antiferromagnetic"}, "notes_on_the_results": {"notes": ["At Mo and Fe, a coarser mesh of k-points may change the gradient by up to a quarter, or by 0.04 × 10²¹ V/m² where it is small.", "The gradients are those of the magnetic state, whose order, uneven filling of the orbitals or slight distortion can give a site a gradient or an asymmetry that the structure's symmetry forbids. Where it makes a site's atoms differ, the largest is given. Vzz runs from −4.18 to −3.57 at Mo. An NQR line leaves out the hyperfine field of that order, which would split it.", "The remaining notes are on the crystal's structure and ground state.", "In its magnetic order, a distortion shifts atoms by up to 0.01 Å, which is averaged out in the structure that is given."]}, "run_times": {"this_property": ["r²SCAN single point with electric field gradients, 2 runs (24 atoms, spin-polarised): 65 s (240 k-points) and 1.8 min (490 k-points) on 16 vCPUs (AMD EPYC)."]}}